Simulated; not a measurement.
{"formula": "Sr5BiNi2O10", "space_group": "I4/mmm", "property": "phonon-limited electrical resistivity", "method": {"name": "An attempt at harmonic phonons and their coupling to each spin's electrons by linear response in PBEsol, without spin–orbit coupling", "program": "dft", "known_error": "It leaves out magnons and disorder of the spins, and in our tests it gave 0.24 to 0.79 times the measured resistivities of seven magnets that are ordered at 300 K, and Fe's current a polarisation of 21%, against 77% measured in a film (arXiv:2412.20531)."}, "notes": ["It's in PBEsol since we don't run r²SCAN's linear response on magnets.", "The remaining notes are on the crystal's structure and ground state.", "Without a U, r²SCAN can turn an insulating oxide or halide with moments into a metal.", "r²SCAN can give a metal moments that are too large, or that the real one lacks, and can choose the wrong order."], "caution": "Some of these results are doubtful; see the notes after them.", "structure": {"cell": {"a": 5.321, "c": 17.403}, "sites": [["Sr", "2a", 0, 0, 0], ["Sr", "8g", 0, 0.5, 0.1513], ["Bi", "2b", 0, 0, 0.5], ["Ni", "4e", 0, 0, 0.2482], ["O", "4c", 0, 0.5, 0], ["O", "4e", 0, 0, 0.1382], ["O", "4e", 0, 0, 0.3706], ["O", "8f", 0.25, 0.25, 0.25]], "relaxed_in": "r²SCAN", "starting_structure": "a calculated one from the Materials Project"}, "values": {"resistivity_300K_microohm_cm": null}, "ground_state": {"method": "r²SCAN", "program": "dft", "energy_above_hull_meV_per_atom": 49, "magnetic_order": "ferromagnetic"}, "notes_on_the_results": {"notes": ["No value is given. PBEsol loses or turns 129% of its moments, so the response would be of another state than the ground state's. Either state may be the real one.", "In PBEsol it has an imaginary harmonic phonon, of 33.1i meV at Γ. In this magnetic order the crystal may distort, or be held by its atoms' own motion, or the functional may be wrong. Over the two modes of that frequency, O has 99% of the atoms' mean square displacement. That displacement is 100% in the plane of a and b. Of the mean square motion between O and its nearest neighbours (Sr, Bi and Ni), 38% is along the bonds and the rest across them. The run stops at the first phonon past about 2.5i meV, so any that it hadn't reached may be more strongly imaginary.", "The run wasn't on the structure given, but on the one to which it relaxes again in PBEsol."]}, "run_times": {"this_property": ["PBEsol single point (18 atoms, 36 k-points, spin-polarised): 10 s on 4 vCPUs (AMD EPYC).", "PBEsol single point (18 atoms, 392 k-points, spin-polarised): 13 s on 16 vCPUs (AMD EPYC).", "PBEsol relaxation (18 atoms, 147 k-points, spin-polarised, 6 steps): 16 s on 16 vCPUs (AMD EPYC).", "PBEsol DFPT electron–phonon coupling with its ground state and Boltzmann resistivity, stopped early after an imaginary phonon (18 atoms, 72 k-points, 9-point q-mesh, spin-polarised): 4.3 min on 60 vCPUs (Intel Xeon).", "Together these used 4.5 vCPU-hours."]}}